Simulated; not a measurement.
{"formula": "Ce5AcN6", "space_group": "C2/m", "property": "band gap", "method": {"name": "HSE06, without phonons or spin–orbit coupling", "program": "dft", "known_error": "In our tests HSE06 left no gap in two magnets that are measured to have one of about 1 eV or more."}, "notes": ["The calculation keeps the crystal's symmetry, so it could miss a gap that needs orbitals or charges to order, or atoms to pair.", "The remaining notes are on the crystal's structure and ground state.", "r²SCAN leaves the 4f electron of trivalent Ce at the Fermi level, which can make an insulator a metal. A partly filled 4f shell has several states in r²SCAN, and a calculation can end in one that is up to 0.1 eV per atom above the lowest.", "r²SCAN can give a metal moments that are too large, or that the real one lacks, and can choose the wrong order."], "caution": "Some of these results are doubtful; see the notes after them.", "structure": {"cell": {"a": 6.317, "b": 10.933, "c": 6.308, "beta": 109.48}, "sites": [["Ce", "2a", 0, 0, 0], ["Ce", "4g", 0, 0.3316, 0], ["Ce", "4h", 0, 0.1663, 0.5], ["Ac", "2d", 0, 0.5, 0.5], ["N", "4i", 0.2321, 0, 0.757], ["N", "8j", 0.2369, 0.1758, 0.2392]], "relaxed_in": "r²SCAN", "starting_structure": "a calculated one from the Alexandria database"}, "values": {"band_gap_eV": 0.0, "sizes_of_the_largest_moments_within_atomic_spheres_μB": {"Ce": 0.89}}, "ground_state": {"method": "r²SCAN", "program": "dft", "energy_above_hull_meV_per_atom": 23, "band_gap_eV": 0.0, "band_gap_with_spin_orbit_eV": 0.0, "magnetic_order": "ferromagnetic", "kind_of_order_is_decided_in_this_method": false}, "notes_on_the_results": {"notes": ["It isn't counted as a half-metal in HSE06: the minority spin has a gap of 0.60 eV, but the Fermi level lies at or beyond its upper edge.", "HSE06's run for the gap ends with other moments than the ground state's: the net moment per formula unit goes from 3.55 to 4.92 μB.", "The remaining notes are on the crystal's structure and ground state.", "The magnetic order is undecided, since the lowest states are too close to rank with confidence."]}, "run_times": {"this_property": ["HSE06 single point with band energies, 2 runs (12 atoms, 80 k-points, bands at 11 k-points, spin-polarised): 9.7 to 29 min each on 32 vCPUs (AMD EPYC).", "PBEsol+U single point, 2 runs (12 atoms, 18 k-points, spin-polarised): 18 to 27 s each on 4 vCPUs (AMD EPYC).", "PBEsol+U search for the lowest filling of the orbitals (12 atoms, 18 k-points, spin-polarised, light settings): 2.1 min on 4 vCPUs (Intel Xeon).", "Together these used 21 vCPU-hours."]}}